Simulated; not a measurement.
{"formula": "CaNiZn", "space_group": "Imma", "property": "Bader charges", "method": {"name": "r²SCAN, with Bader's analysis of the density", "program": "our DFT code", "known_error": "In our tests on over 100 crystals, our DFT code's and VASP's mean charges of an element differed by 0.01 e in the median, and by about 0.3 e at most, in perchlorates, where our DFT code's match a calculation with all the electrons."}, "notes": ["A Bader charge is not an oxidation state: in a salt it's usually smaller, and in an alloy it also counts how the atoms share the space.", "Our own script averages the atoms' charges, and gives any maximum of the density on a bond between two like atoms of a non-metal or metalloid to those atoms.", "Electrons between the atoms, as in an electride, count as an atom's unless the density has a maximum there."], "caution": "The crystal's structure or ground state is in some doubt; see the notes after the results.", "values": {"mean_charges_e": {"Ca": 1.27, "Ni": -0.79, "Zn": -0.47}, "mean_basin_volumes_Å3": {"Ca": 13.5, "Ni": 19.1, "Zn": 18.8}}, "structure": {"cell": {"a": 5.324, "b": 5.367, "c": 7.186}, "sites": [["Ca", "4e", 0, 0.25, 0.6336], ["Ni", "4a", 0, 0, 0], ["Zn", "4c", 0.25, 0.25, 0.25]], "relaxed_in": "r²SCAN", "starting_structure": "a calculated one from the Alexandria database"}, "ground_state": {"method": "r²SCAN", "program": "our DFT code", "energy_above_hull_meV_per_atom": 49, "magnetic_order": "none"}, "notes_on_the_results": {"notes": ["The remaining notes are on the crystal's structure and ground state.", "Another structure of this formula, one built by analogy with a form of CaPdZn, in space group Pnma, lies 13 meV per atom below the crystal."]}, "run_times": {"this_property": ["Our DFT code, r²SCAN single point with Bader charges (6 atoms, 10×10×10 k-mesh): 40 s on 4 vCPUs (Intel Xeon)."]}}